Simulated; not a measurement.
{"series": "A film of tetragonal (P4mm) PbTiO₃ (001), 9 cation planes thick, at the polar bulk's lattice, between Pt(001) electrodes", "what_changes": "the film's endings", "about": "These values are gathered from the members' own records, and the series may have further members that aren't given here. A pair of members is compared in the methods that have both. The methods disagree on it if two put it in opposite orders, each by more than any stated margin, and it's otherwise too close to tell if one is within that margin. Signs are counted likewise. A percentage is null where the mean size is within the margin. Agreement between methods doesn't show that they're right.", "quantities": [{"quantity": "the electron barrier at the top electrode, with the polarisation pointing towards it, with HSE06's band edges, in eV", "methods_and_checks": ["Each is a shorted, periodic stack at 0 K, relaxed in r²SCAN+rVV10 in VASP from one domain, with interfaces that the learned potential PET-MAD proposed. The other methods are single points on that structure. The electrodes are strained onto the film, by amounts and in cells that can differ between members. An alloy is one ordered arrangement. A stack with an electrode of pure Fe, Co or Ni has collinear spin, and any other has no spin, even if it's magnetic. A barrier is the distance from the Fermi level to the film's band edge, extrapolated to its outermost cations along the straight line of the electrostatic potential at its middle's atoms, whose slope is the field. In a polar (001) fluorite that line is fitted with a tail from each face, which falls to 31% a plane, so its field is the one that the middle would have without the faces' distortions. The values with HSE06's edges are r²SCAN+rVV10's, moved by HSE06's shift of the edge in the film's bulk, so for one bulk their changes are r²SCAN+rVV10's own. These ideal interfaces miss our marks against measured ones, which are rough, oxidised and full of defects. Our 52 barriers with HSE06's edges are a mean of 0.6 eV (28%) off, counting three that we couldn't calculate as wholly wrong, and their changes between electrodes 0.47 eV (94%), with 71% of signs right. In GaN the Fermi level always came out too near the valence band, by up to 1.2 eV. In our own tests, HSE06 in the whole stack differed from its edges alone by a mean of 0.15 eV, and by up to 0.7 (25%). An electrode twice as thick moved two stacks' barriers by up to 0.07 eV (3%), and Quantum ESPRESSO matched VASP's PBEsol barriers to a mean of 0.01 eV (under 1%). Faces of nearly the same energy can have very different barriers, and the search can miss a lower one. Between HfO₂, Hf₀.₅Zr₀.₅O₂ and ZrO₂ on one electrode, beyond the usual shift between those films, 30% of the barriers differed by over 0.25 eV (14% of their mean), and the worst by 2.5 eV, which can reverse the change on switching. So such a difference may come from the face that was found, and not from the film or electrode."], "members": [{"member": "ending in PbO", "note": "It has doubts on its thinness.", "HSE06's edges on r²SCAN+rVV10's line-up": 1.51}, {"member": "ending in TiO₂", "note": "It has doubts on carriers that may spill into the film in r²SCAN+rVV10 and its thinness.", "HSE06's edges on r²SCAN+rVV10's line-up": 0.64}]}, {"quantity": "the electron barrier at the top electrode, with the polarisation pointing towards it, in eV", "methods_and_checks": ["Each is a shorted, periodic stack at 0 K, relaxed in r²SCAN+rVV10 in VASP from one domain, with interfaces that the learned potential PET-MAD proposed. The other methods are single points on that structure. The electrodes are strained onto the film, by amounts and in cells that can differ between members. An alloy is one ordered arrangement. A stack with an electrode of pure Fe, Co or Ni has collinear spin, and any other has no spin, even if it's magnetic. A barrier is the distance from the Fermi level to the film's band edge, extrapolated to its outermost cations along the straight line of the electrostatic potential at its middle's atoms, whose slope is the field. In a polar (001) fluorite that line is fitted with a tail from each face, which falls to 31% a plane, so its field is the one that the middle would have without the faces' distortions. These ideal interfaces miss our marks against measured ones, which are rough, oxidised and full of defects. Our 52 barriers with HSE06's edges are a mean of 0.6 eV (28%) off, counting three that we couldn't calculate as wholly wrong, and their changes between electrodes 0.47 eV (94%), with 71% of signs right. In GaN the Fermi level always came out too near the valence band, by up to 1.2 eV. In our own tests, HSE06 in the whole stack differed from its edges alone by a mean of 0.15 eV, and by up to 0.7 (25%). An electrode twice as thick moved two stacks' barriers by up to 0.07 eV (3%), and Quantum ESPRESSO matched VASP's PBEsol barriers to a mean of 0.01 eV (under 1%). Faces of nearly the same energy can have very different barriers, and the search can miss a lower one. Between HfO₂, Hf₀.₅Zr₀.₅O₂ and ZrO₂ on one electrode, beyond the usual shift between those films, 30% of the barriers differed by over 0.25 eV (14% of their mean), and the worst by 2.5 eV, which can reverse the change on switching. So such a difference may come from the face that was found, and not from the film or electrode."], "members": [{"member": "ending in PbO", "note": "It has doubts on its thinness.", "r²SCAN+rVV10": 0.99, "PBEsol": 0.8, "LDA": 0.73, "RPBE": 0.82, "TASK": 1.19}, {"member": "ending in TiO₂", "note": "It has doubts on carriers that may spill into the film in r²SCAN+rVV10 and its thinness.", "r²SCAN+rVV10": 0.12, "PBEsol": -0.03, "LDA": -0.07, "RPBE": 0.0, "TASK": 0.24}], "agreement": {"margin": 0.05, "all methods": {"on_each_member's_sign": {"agree": 1, "disagree": 1}, "on_each_pair's_order": {"agree": 1, "disagree": 0}}, "PBEsol against r²SCAN+rVV10": {"on_each_member's_sign": {"agree": 1, "disagree": 0, "too_close_to_tell": 1}, "on_each_pair's_order": {"agree": 1, "disagree": 0}, "mean_difference": -0.17, "mean_absolute_difference_as_percent_of_the_mean_size": 30.6, "mean_absolute_difference_in_changes_between_members_as_percent_of_their_mean_size": 4.6}, "LDA against r²SCAN+rVV10": {"on_each_member's_sign": {"agree": 1, "disagree": 1}, "on_each_pair's_order": {"agree": 1, "disagree": 0}, "mean_difference": -0.225, "mean_absolute_difference_as_percent_of_the_mean_size": 40.5, "mean_absolute_difference_in_changes_between_members_as_percent_of_their_mean_size": 8.0}, "RPBE against r²SCAN+rVV10": {"on_each_member's_sign": {"agree": 1, "disagree": 0, "too_close_to_tell": 1}, "on_each_pair's_order": {"agree": 1, "disagree": 0}, "mean_difference": -0.145, "mean_absolute_difference_as_percent_of_the_mean_size": 26.1, "mean_absolute_difference_in_changes_between_members_as_percent_of_their_mean_size": 5.7}, "TASK against r²SCAN+rVV10": {"on_each_member's_sign": {"agree": 2, "disagree": 0}, "on_each_pair's_order": {"agree": 1, "disagree": 0}, "mean_difference": 0.16, "mean_absolute_difference_as_percent_of_the_mean_size": 28.8, "mean_absolute_difference_in_changes_between_members_as_percent_of_their_mean_size": 9.2}}}, {"quantity": "the electron barrier at the top electrode, with the polarisation pointing away from it, with HSE06's band edges, in eV", "methods_and_checks": ["Each is a shorted, periodic stack at 0 K, relaxed in r²SCAN+rVV10 in VASP from one domain, with interfaces that the learned potential PET-MAD proposed. The other methods are single points on that structure. The electrodes are strained onto the film, by amounts and in cells that can differ between members. An alloy is one ordered arrangement. A stack with an electrode of pure Fe, Co or Ni has collinear spin, and any other has no spin, even if it's magnetic. A barrier is the distance from the Fermi level to the film's band edge, extrapolated to its outermost cations along the straight line of the electrostatic potential at its middle's atoms, whose slope is the field. In a polar (001) fluorite that line is fitted with a tail from each face, which falls to 31% a plane, so its field is the one that the middle would have without the faces' distortions. The values with HSE06's edges are r²SCAN+rVV10's, moved by HSE06's shift of the edge in the film's bulk, so for one bulk their changes are r²SCAN+rVV10's own. These ideal interfaces miss our marks against measured ones, which are rough, oxidised and full of defects. Our 52 barriers with HSE06's edges are a mean of 0.6 eV (28%) off, counting three that we couldn't calculate as wholly wrong, and their changes between electrodes 0.47 eV (94%), with 71% of signs right. In GaN the Fermi level always came out too near the valence band, by up to 1.2 eV. In our own tests, HSE06 in the whole stack differed from its edges alone by a mean of 0.15 eV, and by up to 0.7 (25%). An electrode twice as thick moved two stacks' barriers by up to 0.07 eV (3%), and Quantum ESPRESSO matched VASP's PBEsol barriers to a mean of 0.01 eV (under 1%). Faces of nearly the same energy can have very different barriers, and the search can miss a lower one. Between HfO₂, Hf₀.₅Zr₀.₅O₂ and ZrO₂ on one electrode, beyond the usual shift between those films, 30% of the barriers differed by over 0.25 eV (14% of their mean), and the worst by 2.5 eV, which can reverse the change on switching. So such a difference may come from the face that was found, and not from the film or electrode."], "members": [{"member": "ending in PbO", "note": "It has doubts on its thinness.", "HSE06's edges on r²SCAN+rVV10's line-up": 1.77}, {"member": "ending in TiO₂", "note": "It has doubts on carriers that may spill into the film in r²SCAN+rVV10 and its thinness.", "HSE06's edges on r²SCAN+rVV10's line-up": 1.26}]}, {"quantity": "the electron barrier at the top electrode, with the polarisation pointing away from it, in eV", "methods_and_checks": ["Each is a shorted, periodic stack at 0 K, relaxed in r²SCAN+rVV10 in VASP from one domain, with interfaces that the learned potential PET-MAD proposed. The other methods are single points on that structure. The electrodes are strained onto the film, by amounts and in cells that can differ between members. An alloy is one ordered arrangement. A stack with an electrode of pure Fe, Co or Ni has collinear spin, and any other has no spin, even if it's magnetic. A barrier is the distance from the Fermi level to the film's band edge, extrapolated to its outermost cations along the straight line of the electrostatic potential at its middle's atoms, whose slope is the field. In a polar (001) fluorite that line is fitted with a tail from each face, which falls to 31% a plane, so its field is the one that the middle would have without the faces' distortions. These ideal interfaces miss our marks against measured ones, which are rough, oxidised and full of defects. Our 52 barriers with HSE06's edges are a mean of 0.6 eV (28%) off, counting three that we couldn't calculate as wholly wrong, and their changes between electrodes 0.47 eV (94%), with 71% of signs right. In GaN the Fermi level always came out too near the valence band, by up to 1.2 eV. In our own tests, HSE06 in the whole stack differed from its edges alone by a mean of 0.15 eV, and by up to 0.7 (25%). An electrode twice as thick moved two stacks' barriers by up to 0.07 eV (3%), and Quantum ESPRESSO matched VASP's PBEsol barriers to a mean of 0.01 eV (under 1%). Faces of nearly the same energy can have very different barriers, and the search can miss a lower one. Between HfO₂, Hf₀.₅Zr₀.₅O₂ and ZrO₂ on one electrode, beyond the usual shift between those films, 30% of the barriers differed by over 0.25 eV (14% of their mean), and the worst by 2.5 eV, which can reverse the change on switching. So such a difference may come from the face that was found, and not from the film or electrode."], "members": [{"member": "ending in PbO", "note": "It has doubts on its thinness.", "r²SCAN+rVV10": 1.25, "PBEsol": 1.04, "LDA": 1.0, "RPBE": 1.09, "TASK": 1.54}, {"member": "ending in TiO₂", "note": "It has doubts on carriers that may spill into the film in r²SCAN+rVV10 and its thinness.", "r²SCAN+rVV10": 0.74, "PBEsol": 0.58, "LDA": 0.54, "RPBE": 0.61, "TASK": 0.94}], "agreement": {"margin": 0.05, "all methods": {"on_each_member's_sign": {"agree": 2, "disagree": 0}, "on_each_pair's_order": {"agree": 1, "disagree": 0}}, "PBEsol against r²SCAN+rVV10": {"on_each_member's_sign": {"agree": 2, "disagree": 0}, "on_each_pair's_order": {"agree": 1, "disagree": 0}, "mean_difference": -0.185, "mean_absolute_difference_as_percent_of_the_mean_size": 18.6, "mean_absolute_difference_in_changes_between_members_as_percent_of_their_mean_size": 9.8}, "LDA against r²SCAN+rVV10": {"on_each_member's_sign": {"agree": 2, "disagree": 0}, "on_each_pair's_order": {"agree": 1, "disagree": 0}, "mean_difference": -0.225, "mean_absolute_difference_as_percent_of_the_mean_size": 22.6, "mean_absolute_difference_in_changes_between_members_as_percent_of_their_mean_size": 9.8}, "RPBE against r²SCAN+rVV10": {"on_each_member's_sign": {"agree": 2, "disagree": 0}, "on_each_pair's_order": {"agree": 1, "disagree": 0}, "mean_difference": -0.145, "mean_absolute_difference_as_percent_of_the_mean_size": 14.6, "mean_absolute_difference_in_changes_between_members_as_percent_of_their_mean_size": 5.9}, "TASK against r²SCAN+rVV10": {"on_each_member's_sign": {"agree": 2, "disagree": 0}, "on_each_pair's_order": {"agree": 1, "disagree": 0}, "mean_difference": 0.245, "mean_absolute_difference_as_percent_of_the_mean_size": 24.6, "mean_absolute_difference_in_changes_between_members_as_percent_of_their_mean_size": 17.6}}}, {"quantity": "the upward polarisation in the film's middle, as a share of the bulk's at the same strain, after relaxing from the upward state", "methods_and_checks": ["Each is a shorted, periodic stack at 0 K, relaxed in r²SCAN+rVV10 in VASP from one domain, with interfaces that the learned potential PET-MAD proposed. The other methods are single points on that structure. The electrodes are strained onto the film, by amounts and in cells that can differ between members. An alloy is one ordered arrangement. A stack with an electrode of pure Fe, Co or Ni has collinear spin, and any other has no spin, even if it's magnetic. The barriers' changes on switching also miss our mark. Eight are a mean of 0.7 eV (130%) from measured ones, which is worse than guessing no change. SrRuO₃'s screening length on BaTiO₃ is 2.1 and 3.4 times two measured ones. An electrode twice as thick moved two stacks' changes by 0.05 eV (14 and 10%). Faces of nearly the same energy can have very different barriers, and the search can miss a lower one. Between HfO₂, Hf₀.₅Zr₀.₅O₂ and ZrO₂ on one electrode, beyond the usual shift between those films, 30% of the barriers differed by over 0.25 eV (14% of their mean), and the worst by 2.5 eV, which can reverse the change on switching. So such a difference may come from the face that was found, and not from the film or electrode."], "members": [{"member": "ending in PbO", "note": "It has doubts on its thinness.", "r²SCAN+rVV10": 0.93}, {"member": "ending in TiO₂", "note": "It has doubts on carriers that may spill into the film in r²SCAN+rVV10 and its thinness.", "r²SCAN+rVV10": 0.8}]}, {"quantity": "the top electrode's electron barrier with the polarisation pointing away from it, less that with it pointing towards it, in eV", "methods_and_checks": ["Each is a shorted, periodic stack at 0 K, relaxed in r²SCAN+rVV10 in VASP from one domain, with interfaces that the learned potential PET-MAD proposed. The other methods are single points on that structure. The electrodes are strained onto the film, by amounts and in cells that can differ between members. An alloy is one ordered arrangement. A stack with an electrode of pure Fe, Co or Ni has collinear spin, and any other has no spin, even if it's magnetic. A barrier is the distance from the Fermi level to the film's band edge, extrapolated to its outermost cations along the straight line of the electrostatic potential at its middle's atoms, whose slope is the field. In a polar (001) fluorite that line is fitted with a tail from each face, which falls to 31% a plane, so its field is the one that the middle would have without the faces' distortions. A cubic electrode on a perovskite starts from one registry in both polarities, and otherwise each polarity has its own lowest interfaces. A change in their bonding can outweigh the imperfect screening, and reverse the sign. The barriers' changes on switching also miss our mark. Eight are a mean of 0.7 eV (130%) from measured ones, which is worse than guessing no change. SrRuO₃'s screening length on BaTiO₃ is 2.1 and 3.4 times two measured ones. An electrode twice as thick moved two stacks' changes by 0.05 eV (14 and 10%). Faces of nearly the same energy can have very different barriers, and the search can miss a lower one. Between HfO₂, Hf₀.₅Zr₀.₅O₂ and ZrO₂ on one electrode, beyond the usual shift between those films, 30% of the barriers differed by over 0.25 eV (14% of their mean), and the worst by 2.5 eV, which can reverse the change on switching. So such a difference may come from the face that was found, and not from the film or electrode."], "members": [{"member": "ending in PbO", "note": "It has doubts on its thinness.", "r²SCAN+rVV10": 0.26, "PBEsol": 0.24, "LDA": 0.27, "RPBE": 0.27, "TASK": 0.35}, {"member": "ending in TiO₂", "note": "It has doubts on carriers that may spill into the film in r²SCAN+rVV10 and its thinness.", "r²SCAN+rVV10": 0.62, "PBEsol": 0.61, "LDA": 0.61, "RPBE": 0.61, "TASK": 0.7}], "agreement": {"margin": 0.05, "all methods": {"on_each_member's_sign": {"agree": 2, "disagree": 0}, "on_each_pair's_order": {"agree": 1, "disagree": 0}}, "PBEsol against r²SCAN+rVV10": {"on_each_member's_sign": {"agree": 2, "disagree": 0}, "on_each_pair's_order": {"agree": 1, "disagree": 0}, "mean_difference": -0.015, "mean_absolute_difference_as_percent_of_the_mean_size": 3.4, "mean_absolute_difference_in_changes_between_members_as_percent_of_their_mean_size": 2.8}, "LDA against r²SCAN+rVV10": {"on_each_member's_sign": {"agree": 2, "disagree": 0}, "on_each_pair's_order": {"agree": 1, "disagree": 0}, "mean_difference": 0.0, "mean_absolute_difference_as_percent_of_the_mean_size": 2.3, "mean_absolute_difference_in_changes_between_members_as_percent_of_their_mean_size": 5.6}, "RPBE against r²SCAN+rVV10": {"on_each_member's_sign": {"agree": 2, "disagree": 0}, "on_each_pair's_order": {"agree": 1, "disagree": 0}, "mean_difference": 0.0, "mean_absolute_difference_as_percent_of_the_mean_size": 2.3, "mean_absolute_difference_in_changes_between_members_as_percent_of_their_mean_size": 5.6}, "TASK against r²SCAN+rVV10": {"on_each_member's_sign": {"agree": 2, "disagree": 0}, "on_each_pair's_order": {"agree": 1, "disagree": 0}, "mean_difference": 0.085, "mean_absolute_difference_as_percent_of_the_mean_size": 19.3, "mean_absolute_difference_in_changes_between_members_as_percent_of_their_mean_size": 2.8}}}, {"quantity": "the top electrode's effective screening length, in Å", "methods_and_checks": ["Each is a shorted, periodic stack at 0 K, relaxed in r²SCAN+rVV10 in VASP from one domain, with interfaces that the learned potential PET-MAD proposed. The other methods are single points on that structure. The electrodes are strained onto the film, by amounts and in cells that can differ between members. An alloy is one ordered arrangement. A stack with an electrode of pure Fe, Co or Ni has collinear spin, and any other has no spin, even if it's magnetic. A barrier is the distance from the Fermi level to the film's band edge, extrapolated to its outermost cations along the straight line of the electrostatic potential at its middle's atoms, whose slope is the field. In a polar (001) fluorite that line is fitted with a tail from each face, which falls to 31% a plane, so its field is the one that the middle would have without the faces' distortions. The effective screening length is ε₀ times the barrier's change on switching, over the displacement field's. A cubic electrode on a perovskite starts from one registry in both polarities, and otherwise each polarity has its own lowest interfaces. A change in their bonding can outweigh the imperfect screening, and reverse the sign. The barriers' changes on switching also miss our mark. Eight are a mean of 0.7 eV (130%) from measured ones, which is worse than guessing no change. SrRuO₃'s screening length on BaTiO₃ is 2.1 and 3.4 times two measured ones. An electrode twice as thick moved two stacks' changes by 0.05 eV (14 and 10%). Faces of nearly the same energy can have very different barriers, and the search can miss a lower one. Between HfO₂, Hf₀.₅Zr₀.₅O₂ and ZrO₂ on one electrode, beyond the usual shift between those films, 30% of the barriers differed by over 0.25 eV (14% of their mean), and the worst by 2.5 eV, which can reverse the change on switching. So such a difference may come from the face that was found, and not from the film or electrode."], "members": [{"member": "ending in PbO", "note": "It has doubts on its thinness.", "r²SCAN+rVV10": 0.014}, {"member": "ending in TiO₂", "note": "It has doubts on carriers that may spill into the film in r²SCAN+rVV10 and its thinness.", "r²SCAN+rVV10": 0.039}]}, {"quantity": "the field along the polarisation, in MV/cm", "methods_and_checks": ["Each is a shorted, periodic stack at 0 K, relaxed in r²SCAN+rVV10 in VASP from one domain, with interfaces that the learned potential PET-MAD proposed. The other methods are single points on that structure. The electrodes are strained onto the film, by amounts and in cells that can differ between members. An alloy is one ordered arrangement. A stack with an electrode of pure Fe, Co or Ni has collinear spin, and any other has no spin, even if it's magnetic. A barrier is the distance from the Fermi level to the film's band edge, extrapolated to its outermost cations along the straight line of the electrostatic potential at its middle's atoms, whose slope is the field. In a polar (001) fluorite that line is fitted with a tail from each face, which falls to 31% a plane, so its field is the one that the middle would have without the faces' distortions. A cubic electrode on a perovskite starts from one registry in both polarities, and otherwise each polarity has its own lowest interfaces. A change in their bonding can outweigh the imperfect screening, and reverse the sign. The barriers' changes on switching also miss our mark. Eight are a mean of 0.7 eV (130%) from measured ones, which is worse than guessing no change. SrRuO₃'s screening length on BaTiO₃ is 2.1 and 3.4 times two measured ones. An electrode twice as thick moved two stacks' changes by 0.05 eV (14 and 10%). Faces of nearly the same energy can have very different barriers, and the search can miss a lower one. Between HfO₂, Hf₀.₅Zr₀.₅O₂ and ZrO₂ on one electrode, beyond the usual shift between those films, 30% of the barriers differed by over 0.25 eV (14% of their mean), and the worst by 2.5 eV, which can reverse the change on switching. So such a difference may come from the face that was found, and not from the film or electrode."], "members": [{"member": "ending in PbO", "note": "It has doubts on its thinness.", "r²SCAN+rVV10": -1.59, "PBEsol": -1.48, "LDA": -1.62, "RPBE": -1.6, "TASK": -2.09}, {"member": "ending in TiO₂", "note": "It has doubts on carriers that may spill into the film in r²SCAN+rVV10 and its thinness.", "r²SCAN+rVV10": -3.82, "PBEsol": -3.73, "LDA": -3.72, "RPBE": -3.76, "TASK": -4.31}], "agreement": {"margin": 0.3, "all methods": {"on_each_member's_sign": {"agree": 2, "disagree": 0}, "on_each_pair's_order": {"agree": 1, "disagree": 0}}, "PBEsol against r²SCAN+rVV10": {"on_each_member's_sign": {"agree": 2, "disagree": 0}, "on_each_pair's_order": {"agree": 1, "disagree": 0}, "mean_difference": 0.1, "mean_absolute_difference_as_percent_of_the_mean_size": 3.7, "mean_absolute_difference_in_changes_between_members_as_percent_of_their_mean_size": 0.9}, "LDA against r²SCAN+rVV10": {"on_each_member's_sign": {"agree": 2, "disagree": 0}, "on_each_pair's_order": {"agree": 1, "disagree": 0}, "mean_difference": 0.035, "mean_absolute_difference_as_percent_of_the_mean_size": 2.4, "mean_absolute_difference_in_changes_between_members_as_percent_of_their_mean_size": 5.8}, "RPBE against r²SCAN+rVV10": {"on_each_member's_sign": {"agree": 2, "disagree": 0}, "on_each_pair's_order": {"agree": 1, "disagree": 0}, "mean_difference": 0.025, "mean_absolute_difference_as_percent_of_the_mean_size": 1.3, "mean_absolute_difference_in_changes_between_members_as_percent_of_their_mean_size": 3.1}, "TASK against r²SCAN+rVV10": {"on_each_member's_sign": {"agree": 2, "disagree": 0}, "on_each_pair's_order": {"agree": 1, "disagree": 0}, "mean_difference": -0.495, "mean_absolute_difference_as_percent_of_the_mean_size": 18.3, "mean_absolute_difference_in_changes_between_members_as_percent_of_their_mean_size": 0.4}}}]}